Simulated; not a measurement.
{"formula": "Y3Pd4Si4", "space_group": "Immm", "property": "optical response and colour of a metal", "method": {"name": "r²SCAN", "program": "dft", "known_error": "In our tests on 21 metals, its reflectance near 633 nm missed the measured one by 4 percentage points in the median, but by 19 to 28 in copper, TiN and AuAl₂, and in an earlier test by 38 in VN."}, "notes": ["The spectrum is that of independent particles, without local fields or spin–orbit coupling. The free electrons' damping isn't calculated, but taken as 0.1 eV. The transitions between bands are smeared by 0.1 eV, and their lifetimes, which would smooth peaks and dips, are left out.", "A reflectance is a flat surface's at normal incidence, and the colour is that of its mirror reflection in daylight. They and ε are means over polarisations. The film is free-standing and has that mean ε, and the sunlight is AM1.5G. The sphere is far smaller than the wavelength, and a value for a range is a mean over photon energy.", "The lowest plasmon is taken as the first energy at which ε₁ rises through zero with an ε₂ under 2, or under 5 if that zero is sharp. The strongest peak of energy loss can lie far higher. Over 8 eV ε₁ often grazes zero, so the plasmon can be many eV wide, and another zero could have counted. Its energy hasn't been tested against measurement."], "structure": {"cell": {"a": 4.13, "b": 6.942, "c": 13.665}, "sites": [["Y", "2a", 0, 0, 0], ["Y", "4j", 0.5, 0, 0.3748], ["Pd", "8l", 0, 0.2992, 0.3245], ["Si", "4h", 0, 0.1818, 0.5], ["Si", "4i", 0, 0, 0.2192]], "relaxed_in": "r²SCAN", "starting_structure": "a calculated one from the Alexandria database"}, "values": {"unscreened_plasma_energy_of_free_electrons_eV": 3.05, "least_unscreened_plasma_energy_over_polarisations_eV": 2.66, "polarisation_of_plasmon_and_onset": "along a", "lowest_plasmon_eV": 16.17, "interband_onset_eV": null, "reflectance_percent": {"450 nm": 46, "550 nm": 46, "633 nm": 46, "650 nm": 46}, "permittivity_at_633_nm": {"ε1": 7.4, "ε2": 17}, "interband_ε2": {"0.5 eV": 33, "0.75 eV": 20, "1 eV": 16, "1.25 eV": 19, "1.5 eV": 18, "2 eV": 17, "3 eV": 15, "5 eV": 7.9}, "colour_CIELAB": {"L*": 74, "a*": 1, "b*": 0, "C*": 1}, "sunlight_absorbed_by_an_opaque_piece_percent": 52, "daylight_through_a_10_nm_film_percent": 27, "width_of_hyperbolic_range_eV": 0.0, "absorption_of_a_small_sphere_in_water_um2_per_um3": {"400 to 700 nm": 13, "700 to 1350 nm": 6.0}, "mean_interband_ε2_from_800_to_2500_nm": 20}, "ground_state": {"method": "r²SCAN", "program": "dft", "energy_above_hull_meV_per_atom": 35, "magnetic_order": "none"}, "notes_on_the_results": {"notes": ["The free electrons' plasma energy is 3.05 eV (3.5 along a, 2.7 along b and 2.9 along c). The plasmon is given for light polarised along a, where the crystal conducts best. That polarisation's ε₁ first rises through zero at 1.00 eV, but with an ε₂ of 16 that is too damped to count as a plasmon. The lowest zero that is sharp, or has little loss, is the plasmon at 16.17 eV.", "For light polarised along a, the ε₂ of the transitions between bands is already over 1 at 0.3 eV, the lowest energy that is looked at, so no onset is given. A clear window, in which it stays under 1 just above the plasmon, is looked for only where the plasmon lies under 5 eV.", "At 633 nm, depending on the polarisation, it reflects 46% along a, 45% along b and 48% along c, a contrast of 3 points.", "The absorption of a small sphere of it in water has no strong, clear peak between 0.5 and 5 eV, but rises to 55 μm² per μm³ by 5 eV. The sphere's plasmon needs ε₁ near −3.5 and a small ε₂.", "From 4.43 eV to 5.82 eV, ε₁ is negative for one polarisation and positive for another, and that is the widest of several such stretches. But to count as hyperbolic it has to be larger in size than ε₂ in both, and no such range is 0.05 eV wide. Within that stretch it comes nearest at 4.80 eV, where ε is 1.4 + 7.3i along a, 1.7 + 7.7i along b and −2.1 + 9.3i along c.", "The remaining notes are on the crystal's structure and ground state.", "Another structure of this formula, one built by analogy with a form of Ce₃Pd₄Si₄, in space group Immm too but with its atoms arranged differently, lies 15 meV per atom below the crystal."]}, "run_times": {"this_property": ["r²SCAN single point with independent-particle optics (11 atoms, 432 k-points, 155 bands, k·p interpolation between the k-points): 4.0 min on 4 vCPUs (Intel Xeon)."]}}